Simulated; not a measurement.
{"formula": "Ca3Cu2Zn2As4", "space_group": "P-3m1", "property": "refractive index and optical absorption", "method": {"name": "r²SCAN by independent particles, moved to HSE06's gap, without excitons, local fields, phonons or spin–orbit coupling", "program": "dft", "known_error": "In our tests on 54 crystals with direct gaps over 1.2 eV, it missed the refractive index measured below the gap by 3% on average, while Abbe numbers were about a quarter too high, and absorption near the edge was often only half the measured."}, "notes": ["The onsets share the error of HSE06's gap. In our tests on 80 compounds of Cu or Ag, HSE06 missed the measured gap by 0.35 eV on average, and was usually too narrow."], "caution": "Some of these results are doubtful; see the notes after them.", "values": {"refractive_index_at_long_wavelengths": 3.28, "electronic_permittivity": 10.7, "refractive_index_at_589_nm": 3.94, "refractive_index_at_589_nm_by_polarisation": {"across c": 4.05, "along c": 3.74}, "birefringence_at_long_wavelengths": 0.21, "birefringence_at_589_nm": 0.306, "abbe_number": null, "onset_of_direct_absorption_at_1_per_μm_eV": 1.74, "onset_above_band_gap_eV": 1.07, "onset_of_direct_absorption_at_10_per_μm_eV": 2.5, "direct_absorption_at_589_nm_per_μm": 3.9, "efficiency_of_an_ideal_solar_cell_0.5_μm_thick_by_direct_absorption_percent": 9.7}, "structure": {"cell": {"a": 4.155, "c": 14.911}, "sites": [["Ca", "1a", 0, 0, 0], ["Ca", "2c", 0, 0, 0.2661], ["Cu", "2d", "1/3", "2/3", 0.1347], ["Zn", "2d", "1/3", "2/3", 0.5616], ["As", "2d", "1/3", "2/3", 0.3876], ["As", "2d", "1/3", "2/3", 0.8669]], "relaxed_in": "r²SCAN", "starting_structure": "a calculated one from the Open Quantum Materials Database"}, "ground_state": {"method": "r²SCAN", "program": "dft", "energy_above_hull_meV_per_atom": 0, "magnetic_order": "none"}, "notes_on_the_results": {"notes": ["Every transition is moved up by 0.46 eV, which makes the least direct gap 0.67 eV, as in HSE06. That is also its band gap.", "The transition across r²SCAN's least direct gap, at Γ, is forbidden or nearly so: its Kane energy 2|p|²/m is under 0.01 eV. The first transition at that point whose mean Kane energy is 1 eV or more lies 0.78 eV higher.", "Direct absorption that is under 1 per μm, but can still matter in a thick piece, begins at the least direct gap of 0.67 eV.", "Some polarisation reaches 1 per μm at 1.54 eV, and at 2.46 eV all of them do, a spread of 0.92 eV. By axis, it is first reached at 1.54 eV across c and 2.46 eV along c.", "Up to 8 eV, the mean ε₂, smoothed, has peaks of 20 at 3.1 eV and 15 at 4.3 eV.", "Light of 589 nm lies above the direct gap, so the index there is the real part of a complex one, which we haven't tested and which can change fast with the wavelength. The mean index rises by 0.9120 from 656 to 486 nm, for an Abbe number of 3.2, which doesn't count, since the crystal absorbs at or near those wavelengths.", "Sunlight (AM1.5G) offers 61.1 mA/cm² above the band gap of 0.67 eV, of which a film 500 nm thick on a mirror, with no reflection at its front, absorbs 27.9. With only the radiative loss of a perfect absorber with that gap, a film's efficiency would be 9.7%. That is as uncertain as the absorption near the edge.", "The shift exceeds the gap that it corrects, so the strength of the absorption near the edge is uncertain.", "Spin–orbit coupling, which is left out, narrows the least direct gap by 0.06 eV, and may move the onsets by as much.", "The remaining notes are on the crystal's structure and ground state.", "In r²SCAN, a gap as narrow as this crystal's is often half the real one, or less."]}, "run_times": {"this_property": ["HSE06 single point with band energies, 3 runs (11 atoms, 98 k-points): from 32 s (bands at 1 k-point) to 46 s (bands at 4 k-points) on 16 vCPUs (AMD EPYC), summing to 2.0 min.", "r²SCAN single point with independent-particle optics, 2 runs (11 atoms, 225 k-points): 26 s (1 k-point for the optics, 29 empty bands) and 13 min (59 empty bands) on 4 vCPUs (AMD EPYC).", "Together these used 84 vCPU-minutes."]}}